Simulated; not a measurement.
{"formula": "Zr3Ir2CuZnGa2", "space_group": "Amm2", "property": "relaxed structure and formation energy", "method": {"name": "r²SCAN", "program": "dft", "known_error": "On alloys and other crystals with few anions or none in our tests, it missed measured formation enthalpies by 0.05 eV per atom and volumes by 1.5% on average. Its competing phases and elements may have used any of our builds. Put on one zero, their energies agreed within 0.13 meV per atom in nine of ten, but about one magnetic run in fifty ended in another state."}, "notes": ["A learned potential took the relaxation's first steps, and DFT finished it. No distortion of lower symmetry was looked for, except any that an order of spins or orbitals brings, so the crystal may be unstable against one.", "The values with spin–orbit coupling rest on a further run, with no atom moved. All the others leave it out.", "The hull is built from a list of measured and predicted phases of these elements, in the same method. Most of those were relaxed by a learned potential and then loosely by DFT, which in a few left the potential's cell as it was.", "In our tests the cohesive energies of 22 transition metals missed by 0.4 eV per atom on average, and a compound carries its elements' errors in proportion.", "The states at the Fermi level are averaged over about 0.1 eV.", "A label such as Zr1 counts that element's sites, in the structure's order.", "Our list of phases has no other structure of this formula, so none was compared."], "values": {"formation_energy_eV_per_atom": -0.747, "energy_above_hull_meV_per_atom": 5, "cohesive_energy_eV_per_atom": 5.45, "band_gap_eV": 0.0, "states_at_fermi_level_per_eV_per_atom": 0.48, "unenhanced_sommerfeld_coefficient_mJ_per_K2_per_mol_of_atoms": 1.14, "density_g_per_cm3": 10.18, "volume_Å3_per_atom": 16.79, "magnetic_order": "none", "formation_energy_with_spin_orbit_eV_per_atom": -0.745, "band_gap_with_spin_orbit_eV": 0.0, "states_at_fermi_level_with_spin_orbit_per_eV_per_atom": 0.45, "dimensions_of_bonding": 3, "is_polar": true, "nearest_neighbours_Å": {"Cu–Ga": 2.51, "Cu–Zn": 2.53, "Ir–Ga": 2.71, "Zr–Ir": 2.76}, "neighbours": {"Zr1": "4 Ir at 2.77 Å, 1 Cu at 2.90 Å, 2 Zn at 2.94 Å, 4 Ga at 3.06 Å and 2 Zr at 3.32 Å", "Zr2": "4 Ir (2 at 2.76 and 2 at 2.78 Å), 1 Cu at 2.88 Å, 4 Ga (2 at 2.99 and 2 at 3.04 Å), 2 Zn at 3.02 Å and 2 Zr at 3.32 Å", "Ir": "2 Ga at 2.71 Å, 1 Zn at 2.73 Å, 6 Zr (2 at 2.76, 2 at 2.77 and 2 at 2.78 Å) and 2 Ir at 3.32 Å", "Cu": "4 Ga at 2.51 Å, 2 Zn at 2.53 Å and 3 Zr (2 at 2.88 and 1 at 2.90 Å)", "Zn": "2 Cu at 2.53 Å, 2 Ir at 2.73 Å and 6 Zr (2 at 2.94 and 4 at 3.02 Å)", "Ga": "2 Cu at 2.51 Å, 2 Ir at 2.71 Å and 6 Zr (2 at 2.99, 2 at 3.04 and 2 at 3.06 Å)"}, "shortest_distances_of_other_pairs_Å": {"Zn–Ga": 3.29, "Ga–Ga": 3.29, "Cu–Cu": 3.32, "Zn–Zn": 3.32}, "lowest_mixture_of_other_formulas": [{"formula": "ZrCuGa", "space_group": "P-6m2", "share_of_atoms": 0.333, "formation_energy_eV_per_atom": -0.512, "structure_is_by_analogy": true}, {"formula": "ZrIrGa", "space_group": "P-62m", "share_of_atoms": 0.333, "formation_energy_eV_per_atom": -0.932, "structure_is_by_analogy": true}, {"formula": "ZrIrZn", "space_group": "Cmcm", "share_of_atoms": 0.333, "formation_energy_eV_per_atom": -0.81, "structure_is_from": "Alexandria"}], "energy_above_that_mixture_meV_per_atom": 5}, "structure": {"cell": {"a": 3.317, "b": 12.576, "c": 7.245}, "sites": [["Zr", "2a", 0, 0, 0], ["Zr", "4d", 0, 0.1971, 0.3958], ["Ir", "4e", 0.5, 0.1678, 0.0957], ["Cu", "2a", 0, 0, 0.5991], ["Zn", "2b", 0.5, 0, 0.3349], ["Ga", "4e", 0.5, 0.1309, 0.7274]], "relaxed_in": "r²SCAN", "before_relaxation": {"source": "a calculated one from the Open Quantum Materials Database", "space_group": "Amm2", "cell": {"a": 3.428, "b": 12.517, "c": 7.209}, "sites": [["Zr", "2a", 0, 0, 0], ["Zr", "4d", 0, 0.2004, 0.3878], ["Ir", "4e", 0.5, 0.1679, 0.0904], ["Cu", "2a", 0, 0, 0.593], ["Zn", "2b", 0.5, 0, 0.3331], ["Ga", "4e", 0.5, 0.1294, 0.7203]]}}, "notes_on_the_results": {"notes": ["The formation energy is relative to ω-Zr (lower in r²SCAN than its usual form), fcc Ir, fcc Cu, hcp Zn and α-Ga.", "No lower state came from starting with parallel or opposed spins."]}, "run_times": {"relaxation_and_ground_state": ["The learned potential PET-MAD, first guess at the structure, which DFT may not use (9 atoms): 17 s on 4 vCPUs (AMD EPYC).", "r²SCAN single point, 9 runs (9 atoms): from 11 s (224 k-points, light settings) to 36 s (210 k-points, spin-polarised, light settings) on 4 vCPUs (AMD EPYC), summing to 3.6 min.", "r²SCAN single point, 4 runs (18 atoms, spin-polarised, light settings): from 18 s (128 k-points) to 24 s (112 k-points) on 16 vCPUs (AMD EPYC), summing to 83 s.", "r²SCAN relaxation (9 atoms, 240 k-points, 7 steps): 18 s on 16 vCPUs (AMD EPYC).", "r²SCAN single point with band energies (9 atoms, 288 k-points, bands at 256 k-points): 19 s on 16 vCPUs (AMD EPYC).", "r²SCAN single point with density of states (9 atoms, 144 k-points, 1,152-point k-mesh for the density of states): 12 s on 16 vCPUs (AMD EPYC).", "r²SCAN+SOC single point with density of states (9 atoms, 144 k-points, 1,152-point k-mesh for the density of states): 46 s on 16 vCPUs (AMD EPYC).", "Together these used 63 vCPU-minutes."]}}